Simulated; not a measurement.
{"formula": "Ti5C4N", "space_group": "Immm", "property": "electric field gradients and quadrupole couplings", "method": {"name": "r²SCAN", "program": "dft", "known_error": "In our tests on 74 crystals, 83 quadrupole couplings of various elements lay typically 10% from the measured ones, and within 25% four times in five, though small ones can be far off."}, "notes": ["The gradients are for atoms at rest. Vzz is the tensor's principal value of largest size. A coupling is the size of eQVzz/h, for the isotope's tabulated quadrupole moment Q (Stone, IAEA, INDC(NDS)-0833, 2021). A site's number counts its element's sites in the structure's order."], "caution": "Some of these results are doubtful; see the notes after them.", "values": {"sites": {"Ti1": {"Vzz_1e21_V_per_m2": 4.19, "asymmetry": 0.02, "isotope": "49Ti", "quadrupole_coupling_size_MHz": 25.0, "highest_NQR_line_MHz": 5.36}, "Ti2": {"Vzz_1e21_V_per_m2": -0.22, "asymmetry": 0.43, "isotope": "49Ti", "quadrupole_coupling_size_MHz": 1.34, "highest_NQR_line_MHz": 0.282}, "Ti3": {"Vzz_1e21_V_per_m2": -1.59, "asymmetry": 0.17, "isotope": "49Ti", "quadrupole_coupling_size_MHz": 9.49, "highest_NQR_line_MHz": 2.03}, "C1": {"Vzz_1e21_V_per_m2": -0.05, "asymmetry": 0.63}, "C2": {"Vzz_1e21_V_per_m2": 0.2, "asymmetry": 0.1}, "N": {"Vzz_1e21_V_per_m2": 0.42, "asymmetry": 0.79, "Vzz_axis": "along a", "isotope": "14N", "quadrupole_coupling_size_MHz": 0.208, "highest_NQR_line_MHz": 0.197}}}, "structure": {"cell": {"a": 3.045, "b": 4.307, "c": 15.236}, "sites": [["Ti", "2a", 0, 0, 0], ["Ti", "4i", 0, 0, 0.1999], ["Ti", "4i", 0, 0, 0.3991], ["C", "4j", 0.5, 0, 0.0992], ["C", "4j", 0.5, 0, 0.3014], ["N", "2d", 0.5, 0, 0.5]], "relaxed_in": "r²SCAN", "starting_structure": "a calculated one from the Alexandria database"}, "ground_state": {"method": "r²SCAN", "program": "dft", "energy_above_hull_meV_per_atom": 0, "magnetic_order": "none"}, "notes_on_the_results": {"notes": ["At N, a coarser mesh of k-points changes the gradient by 6%.", "By Löwdin's projections, N's p orbital along the axis of Vzz holds 1.42 electrons, and the two across it 1.43 each on average. These counts move charge from anions to cations, so they compare only between sites with like neighbours, and to about 0.03 electron. In our tests an imbalance of under 0.2 electron followed the gradient poorly.", "At Ti1, Ti2, Ti3, C1 and C2, a coarser mesh of k-points may change the gradient by up to a quarter, or by 0.04 × 10²¹ V/m² where it is small."]}, "run_times": {"this_property": ["r²SCAN single point with electric field gradients, 2 runs (10 atoms): 9 s (1,875 k-points) and 19 s (4,480 k-points) on 16 vCPUs (AMD EPYC).", "r²SCAN single point (10 atoms, 960 k-points): 22 s on 4 vCPUs (AMD EPYC).", "Together these used 8.9 vCPU-minutes."]}}